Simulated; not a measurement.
{"material": "amorphous Dy₂Zr₂O₇ on monolayer MoS₂", "family": "amorphous insulators on monolayer channels", "design": {"channel": "MoS2", "host": "Zr", "guest": "Dy", "share": 0.5, "nitrogen": 0}, "what": "one cell of amorphous Dy₂Zr₂O₇", "formula": "Dy18Zr18O63", "method": "Quenched from the melt with the learned potential PET-MAD, which also gave the vibrations, and relaxed with its cell in r²SCAN (our DFT code). The gap with vibrations is from one snapshot, so its difference from the gap at rest is noisy. A gap is at Γ. It passes over one filled level for every 20 anions, and up to as many empty ones that are spread over fewer than ten atoms. The optical permittivity is from r²SCAN in VASP.", "check_against_measurements": {"summary": "This method failed its check, against 20 barriers for holes by photoemission on MoS₂ and WS₂ of one or more layers. A change of insulator was 1.31 eV off (root mean square), where 0.5 was allowed and predicting no change gives 1.28. The values were 1.0 eV off, and the worst, one each of TiO₂ and ZnO, 2.5 eV. Three changes of channel on silica were 0.95 eV off, against 0.57. Six conduction edges by internal photoemission were from 0.4 eV too low to 1.4 eV too high. These figures are from before hydrogen was tethered to the anions in the melt. The channel's gap, which the barrier for electrons subtracts, is unchecked, as are the density, the permittivity and the bonds.", "properties": {}}, "known_limit": "Where our DFT code holds a lanthanide's 4f shell in the core, it uses pslibrary's PAW files with an added f projector. That projector was set by agreement with VASP, so a repeat in VASP isn't wholly independent.", "caveats": ["The learned potential treated Dy as Y. DFT has Dy with its 4f shell in the core, so the edges leave out any 4f levels.", "By our own rule, a cell is partly crystallised if its cations' strongest Bragg peak is over half a perfect crystal's. Glassy ones have 0.15 to 0.4 of it, and some lie between.", "The hybrid's gaps of these glasses can miss those of real films by about 2 eV either way. Silica's is 9.9 eV against a measured 8.9 (Afanas'ev and Stesmans, 2000)."], "quench_ps": 14.1, "partly_crystallised": false, "density_g_cm3": 6.663, "optical_permittivity_zz": 4.098, "gap_ev": {"r2scan": 4.246, "hse06": 5.31, "dielectric_dependent_pbe0": 6.01, "dielectric_dependent_pbe0_with_vibrations": 5.799}, "cations": {"Dy": {"anions_around": 6.444, "median_bond_angstrom": 2.291}, "Zr": {"anions_around": 6.056, "median_bond_angstrom": 2.098}}, "largest_force_left_ev_angstrom": 0.049, "structure_from_learned_potential": {"lattice_angstrom": [[11.189, 0.0, 0.0], [0.0, 11.189, 0.0], [0.0, 0.0, 11.189]], "sites_fractional": [["O", 0.9072, 0.0882, 0.2031], ["Dy", 0.8917, 0.057, 0.8604], ["Dy", 0.3095, 0.5834, 0.0936], ["O", 0.9647, 0.9367, 0.9979], ["O", 0.8523, 0.224, 0.9879], ["O", 0.3511, 0.7067, 0.4493], ["O", 0.5815, 0.7773, 0.5633], ["Dy", 0.2427, 0.3294, 0.2298], ["O", 0.2687, 0.7671, 0.1904], ["O", 0.3575, 0.4664, 0.5077], ["Zr", 0.8446, 0.2539, 0.1677], ["O", 0.703, 0.5539, 0.093], ["O", 0.7879, 0.4725, 0.6271], ["O", 0.4567, 0.0852, 0.1915], ["O", 0.0527, 0.3625, 0.5934], ["Dy", 0.1065, 0.8072, 0.0568], ["O", 0.4745, 0.1526, 0.9124], ["O", 0.3233, 0.23, 0.6215], ["Zr", 0.9963, 0.2527, 0.4563], ["O", 0.1173, 0.2117, 0.102], ["O", 0.3818, 0.2521, 0.3756], ["Dy", 0.5566, 0.1896, 0.3214], ["O", 0.0199, 0.8886, 0.2257], ["O", 0.4932, 0.5985, 0.1778], ["Zr", 0.5718, 0.4285, 0.1252], ["O", 0.5069, 0.3985, 0.7283], ["O", 0.7942, 0.8989, 0.5148], ["O", 0.6035, 0.3634, 0.9547], ["Zr", 0.646, 0.1885, 0.9554], ["Zr", 0.6451, 0.8529, 0.4147], ["Dy", 0.9735, 0.5567, 0.689], ["Zr", 0.8417, 0.9285, 0.1266], ["O", 0.9986, 0.2157, 0.8024], ["O", 0.7748, 0.8323, 0.2736], ["O", 0.9409, 0.7059, 0.8083], ["O", 0.2004, 0.6841, 0.9521], ["O", 0.2547, 0.828, 0.7411], ["Dy", 0.6248, 0.87, 0.891], ["O", 0.5699, 0.5018, 0.5175], ["O", 0.5319, 0.8394, 0.2511], ["O", 0.8523, 0.3049, 0.3507], ["Zr", 0.1579, 0.2334, 0.7098], ["Dy", 0.4051, 0.3501, 0.8911], ["O", 0.6647, 0.2486, 0.1507], ["Zr", 0.3942, 0.9281, 0.1626], ["Zr", 0.136, 0.9412, 0.6452], ["Dy", 0.9316, 0.7718, 0.3937], ["O", 0.8636, 0.1928, 0.5702], ["Zr", 0.463, 0.3358, 0.5681], ["Zr", 0.1062, 0.0568, 0.1921], ["O", 0.1659, 0.58, 0.6677], ["Dy", 0.8405, 0.3152, 0.7293], ["O", 0.8984, 0.6887, 0.5683], ["O", 0.7466, 0.9516, 0.7583], ["Zr", 0.0085, 0.5325, 0.2235], ["Zr", 0.646, 0.703, 0.1843], ["O", 0.3067, 0.5095, 0.2929], ["O", 0.7383, 0.7874, 0.0434], ["O", 0.5904, 0.0197, 0.4341], ["O", 0.1224, 0.1727, 0.3361], ["Zr", 0.4592, 0.5634, 0.3786], ["Dy", 0.6004, 0.5716, 0.6925], ["O", 0.581, 0.4077, 0.306], ["Zr", 0.2234, 0.807, 0.3696], ["O", 0.252, 0.9783, 0.2965], ["Dy", 0.3472, 0.0023, 0.8809], ["O", 0.21, 0.3342, 0.8498], ["Zr", 0.4201, 0.8282, 0.6268], ["Dy", 0.0442, 0.3422, 0.97], ["O", 0.7179, 0.1789, 0.7875], ["Dy", 0.276, 0.1109, 0.4513], ["Dy", 0.7427, 0.4697, 0.4265], ["Dy", 0.7061, 0.0802, 0.5943], ["O", 0.9726, 0.6643, 0.0991], ["O", 0.9196, 0.4598, 0.8549], ["O", 0.8751, 0.5819, 0.3335], ["O", 0.7056, 0.707, 0.7994], ["Dy", 0.8422, 0.6189, 0.9582], ["O", 0.4854, 0.9358, 0.7512], ["O", 0.1498, 0.4654, 0.1085], ["Zr", 0.8403, 0.8069, 0.6922], ["O", 0.1038, 0.6631, 0.3498], ["O", 0.4565, 0.8814, 0.9985], ["O", 0.1076, 0.1175, 0.5612], ["O", 0.0881, 0.8588, 0.486], ["Dy", 0.1847, 0.5223, 0.4719], ["O", 0.3048, 0.933, 0.5297], ["O", 0.977, 0.9312, 0.7209], ["O", 0.7256, 0.0197, 0.0054], ["O", 0.1992, 0.066, 0.7716], ["O", 0.6386, 0.6546, 0.3591], ["O", 0.6067, 0.2408, 0.517], ["O", 0.0842, 0.4029, 0.3514], ["Zr", 0.2731, 0.643, 0.7972], ["O", 0.2265, 0.9784, 0.0594], ["O", 0.3979, 0.3799, 0.0963], ["O", 0.9185, 0.4108, 0.1237], ["O", 0.4311, 0.6706, 0.713], ["O", 0.376, 0.5415, 0.9081]]}, "structure_after_r2scan": {"lattice_angstrom": [[11.048, 0.025, -0.173], [0.025, 11.327, -0.097], [-0.173, -0.097, 11.106]], "sites_fractional": [["O", 0.9052, 0.0878, 0.2102], ["Dy", 0.8929, 0.0579, 0.8613], ["Dy", 0.3064, 0.5792, 0.0919], ["O", 0.9655, 0.9442, 0.0042], ["O", 0.8516, 0.2203, 0.988], ["O", 0.3529, 0.7098, 0.4491], ["O", 0.5843, 0.7807, 0.5689], ["Dy", 0.2418, 0.3291, 0.2295], ["O", 0.2656, 0.7665, 0.1885], ["O", 0.3591, 0.4706, 0.5067], ["Zr", 0.8478, 0.2536, 0.1688], ["O", 0.6996, 0.5561, 0.0892], ["O", 0.7908, 0.4722, 0.6237], ["O", 0.4538, 0.0817, 0.1972], ["O", 0.0512, 0.3603, 0.5932], ["Dy", 0.1041, 0.8058, 0.0526], ["O", 0.4709, 0.1566, 0.9128], ["O", 0.3245, 0.2368, 0.6249], ["Zr", 0.9958, 0.2496, 0.4555], ["O", 0.1078, 0.2094, 0.1024], ["O", 0.3863, 0.2545, 0.3783], ["Dy", 0.5617, 0.1906, 0.3224], ["O", 0.0198, 0.8864, 0.2267], ["O", 0.4926, 0.5965, 0.1795], ["Zr", 0.5728, 0.4281, 0.1241], ["O", 0.5126, 0.4037, 0.7269], ["O", 0.7962, 0.8957, 0.5175], ["O", 0.6059, 0.3606, 0.9543], ["Zr", 0.6466, 0.1876, 0.9545], ["Zr", 0.6421, 0.8515, 0.4169], ["Dy", 0.9742, 0.553, 0.6923], ["Zr", 0.84, 0.9285, 0.1303], ["O", 0.995, 0.2165, 0.7998], ["O", 0.7727, 0.835, 0.2758], ["O", 0.9472, 0.7043, 0.813], ["O", 0.2013, 0.6828, 0.9506], ["O", 0.2554, 0.8313, 0.7407], ["Dy", 0.6255, 0.8685, 0.8909], ["O", 0.5724, 0.5032, 0.5151], ["O", 0.5289, 0.8348, 0.2521], ["O", 0.8494, 0.3072, 0.3519], ["Zr", 0.1563, 0.2345, 0.71], ["Dy", 0.406, 0.352, 0.8842], ["O", 0.6654, 0.2457, 0.1497], ["Zr", 0.392, 0.9256, 0.1628], ["Zr", 0.1361, 0.9447, 0.6435], ["Dy", 0.9289, 0.7686, 0.3957], ["O", 0.8642, 0.1874, 0.567], ["Zr", 0.4643, 0.3378, 0.5646], ["Zr", 0.1037, 0.0548, 0.1897], ["O", 0.1683, 0.579, 0.6676], ["Dy", 0.8332, 0.313, 0.7238], ["O", 0.8984, 0.6838, 0.569], ["O", 0.7489, 0.9474, 0.7606], ["Zr", 0.0092, 0.5329, 0.22], ["Zr", 0.6476, 0.7016, 0.1853], ["O", 0.3037, 0.5098, 0.2913], ["O", 0.7385, 0.7869, 0.0458], ["O", 0.5878, 0.0183, 0.4344], ["O", 0.1273, 0.1744, 0.3346], ["Zr", 0.4588, 0.5662, 0.3778], ["Dy", 0.602, 0.5733, 0.692], ["O", 0.5846, 0.4068, 0.305], ["Zr", 0.2206, 0.8086, 0.3674], ["O", 0.2511, 0.9773, 0.2977], ["Dy", 0.348, 0.0059, 0.8838], ["O", 0.2065, 0.3357, 0.8515], ["Zr", 0.4209, 0.8307, 0.629], ["Dy", 0.0389, 0.3401, 0.9688], ["O", 0.7167, 0.174, 0.7851], ["Dy", 0.2811, 0.1114, 0.4515], ["Dy", 0.7463, 0.476, 0.4243], ["Dy", 0.7077, 0.0747, 0.5958], ["O", 0.9753, 0.6626, 0.096], ["O", 0.9136, 0.4579, 0.8532], ["O", 0.8724, 0.5848, 0.3246], ["O", 0.711, 0.7062, 0.8023], ["Dy", 0.8388, 0.6171, 0.9557], ["O", 0.4861, 0.9421, 0.7529], ["O", 0.1472, 0.4615, 0.1049], ["Zr", 0.8437, 0.8042, 0.695], ["O", 0.1032, 0.6628, 0.3483], ["O", 0.4564, 0.8814, 0.9984], ["O", 0.1089, 0.1164, 0.5574], ["O", 0.0866, 0.8575, 0.4857], ["Dy", 0.1834, 0.5251, 0.4715], ["O", 0.3046, 0.9357, 0.5311], ["O", 0.9801, 0.929, 0.7239], ["O", 0.7222, 0.0181, 0.0053], ["O", 0.1992, 0.0701, 0.7716], ["O", 0.6406, 0.6571, 0.3628], ["O", 0.6081, 0.2381, 0.5218], ["O", 0.0846, 0.403, 0.3485], ["Zr", 0.277, 0.6477, 0.7972], ["O", 0.2246, 0.9775, 0.058], ["O", 0.397, 0.38, 0.0929], ["O", 0.9141, 0.4102, 0.1223], ["O", 0.4385, 0.6788, 0.7213], ["O", 0.3791, 0.5419, 0.9072]]}, "run_times": ["r²SCAN and HSE06 on the channel in our DFT code, 2 runs (3 to 12 atoms): 8 to 30 s each on 16 vCPUs (AMD EPYC, Intel Xeon).", "melt, quench and vibrations of the glass with PET-MAD, 6 runs (99 atoms): 1,645 to 2,192 s each on 4 vCPUs (AMD EPYC).", "r²SCAN relaxation of the glass in our DFT code, 6 runs (99 atoms): 100 to 491 s each on 16 vCPUs (AMD EPYC, Intel Xeon).", "levels of the glass in our DFT code, once with HSE06 and twice with dielectric-dependent PBE0, 6 runs (99 atoms): 226 to 477 s each on 16 vCPUs (AMD EPYC, Intel Xeon).", "melt and quench of the film with PET-MAD, 16 runs (122 atoms): 630 to 2,782 s each on 4 vCPUs (AMD EPYC, Intel Xeon).", "relaxation of the sheet on the film with PET-MAD and D3, 16 runs (158 atoms): 476 to 1,164 s each on 4 vCPUs (AMD EPYC).", "r²SCAN+rVV10 relaxation of the stack in our DFT code, 16 runs (158 atoms): 69 to 206 s each on 16 vCPUs (AMD EPYC, Intel Xeon)."]}